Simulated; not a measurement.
{"formula": "Sb2Te3", "space_group": "R-3m", "property": "the optical frequencies, with the atoms that move in each", "method": {"name": "lattice dynamics at Γ, starting from the crystal as relaxed in HSE06+D3", "program": "our DFT code", "as_run": ["Our DFT code calculated the vibrations at Γ by perturbation theory in HSE06+D3, for the relaxed crystal. The force constants come from a coarser k-mesh than usual, on which soft polar vibrations come out too soft."], "in_general": "The harmonic frequencies at the zone centre of the primitive cell are calculated in the ground state's own method and magnetic order, for a metal or an insulator. They leave out the longitudinal shift, anharmonicity and the rest of the zone, so they can't show that a crystal is stable. Against 15 or more crystals' measurements, r²SCAN's and HSE06's highest frequency was typically 2 or 3% off, more if soft. Our DFT code gives the force constants, or VASP the forces on displaced atoms, from which our own scripts take them. The scripts impose the crystal's symmetry and the acoustic sum rule, and find the modes."}, "caution": "Some of these results are doubtful; see the notes after them.", "structure": {"cell": {"a": 4.202, "c": 29.849}, "sites": [["Sb", "6c", 0, 0, 0.3985], ["Te", "3a", 0, 0, 0], ["Te", "6c", 0, 0, 0.2116]], "relaxed_in": "HSE06+D3", "starting_structure": "a measured one from the Crystallography Open Database"}, "values": {"lowest_optical_vibration_at_Γ_in_cm⁻¹": null, "highest_vibration_at_Γ_without_the_longitudinal_shift_in_cm⁻¹": null}, "notes_on_the_results": {"notes": ["Our DFT code calculated the vibrations at Γ by perturbation theory in HSE06+D3, for the relaxed crystal. The force constants come from a coarser k-mesh than usual, on which soft polar vibrations come out too soft.", "This tool's values are printed only as calculated, and are too unsure to count as results. It has a soft vibration that may be polar, which may need a finer k-mesh than is used for a cell of this size.", "Optical vibrations at Γ in cm⁻¹, each with the element that has the largest share of its kinetic energy: 44 (×2, 61% Sb), 52 (×2, 60% Sb), 77 (64% Te), 111 (×2, 99% Te), 116 (98% Te), 128 (×2, 60% Te), 160 (59% Sb), 183 (64% Sb).", "Each element's frequency in cm⁻¹, if one of its atoms moved in every primitive cell, all in step, with the other atoms held, as a root mean square over sites and directions: Sb 98 and Te 99. The root mean square of all the frequencies at Γ, with the three acoustic ones as zero, is 98 cm⁻¹."]}, "run_times": {"this_calculation": ["Our DFT code, HSE06+D3 DFPT Γ-point phonons with their ground state (5 atoms, 121 k-points): 15 min on 32 vCPUs (AMD EPYC)."]}}